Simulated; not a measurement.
{"series": "Binding of CH₂N₅⁻, to give Cd(II) with n × 5-aminotetrazolate, at a net charge of +2 − n", "what_changes": "the number of ligands, n", "about": "These values are gathered from the members' own records, and the series may have further members that aren't given here. A pair of members is compared in the methods that have both. The methods disagree on it if two put it in opposite orders, each by more than any stated margin, and it's otherwise too close to tell if one is within that margin. Signs are counted likewise. A percentage is null where the mean size is within the margin. Agreement between methods doesn't show that they're right.", "quantities": [{"quantity": "log₁₀ K of binding, with 12 outer waters", "methods_and_checks": ["Single points in def2-TZVPD and SMD water, with any CCSD(T) in a local approximation (DLPNO) and near its basis limit, on B3LYP-D4's structures and vibrations of the lowest forms that a learned potential proposed, at 25 °C. Any CCSD(T) has ωB97M-V's outer waters. All methods share their arrangements, which scatter by about 6 kJ/mol a solute, so small differences between members may be chance. Against 553 binding constants that were measured, or follow from measured constants, ωB97M-V's values with 12 outer waters were 2.5 powers of ten off on average (50% of their mean size), with a mean error of +1.8. The other methods' average misses were: PBE0-D3(BJ) 3.3, r²SCAN-D4 2.9, CCSD(T) 2.5 (on 131). Between like-charged cases that differ only in the ion or the ligand, the 2741 changes were off by 67% of their measured mean size, and 92% of the 1754 of a power of ten or more had the right sign. Within one oxidation state, the 2708 changes were off by 67% of their measured mean size, and 92% of the 1736 of a power of ten or more had the right sign. The check of ωB97M-V, whose marks were 2 powers of ten, 50% and 85%, was missed."]}, {"quantity": "log₁₀ K of binding, with no outer waters", "methods_and_checks": ["Single points in def2-TZVPD and SMD water, with any CCSD(T) in a local approximation (DLPNO) and near its basis limit, on B3LYP-D4's structures and vibrations of the lowest forms that a learned potential proposed, at 25 °C. Each species' form was chosen by ωB97M-V, allowing for outer waters, and so needn't be its lowest without them, or in another method. Against 553 binding constants that were measured, or follow from measured constants, ωB97M-V's values with no outer waters were 9.3 powers of ten off on average (185% of their mean size), with a mean error of +9.3. The other methods' average misses were: PBE0-D3(BJ) 10.0, r²SCAN-D4 10.1, LC-ωPBE-D3(BJ) 10.4, CCSD(T) 9.1 (on 188). Between like-charged cases that differ only in the ion or the ligand, the 2741 changes were off by 121% of their measured mean size, and 93% of the 1754 of a power of ten or more had the right sign. Within one oxidation state, the 2708 changes were off by 120% of their measured mean size, and 93% of the 1736 of a power of ten or more had the right sign. The check of ωB97M-V, whose marks were 2 powers of ten, 50% and 85%, was missed."]}, {"quantity": "the product's shortest bond from the centre to that ligand, in Å", "methods_and_checks": ["B3LYP-D4 in C-PCM water, with no outer waters. Each species' form was chosen by ωB97M-V, allowing for outer waters, and so needn't be its lowest without them, or in another method."], "members": [{"member": "n = 1", "note": "In [Cd(CH₂N₅)(H₂O)₅]⁺.", "B3LYP-D4": 2.246}, {"member": "n = 2", "note": "In [Cd(CH₂N₅)₂(H₂O)₄].", "B3LYP-D4": 2.238}]}]}